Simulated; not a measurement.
{"subject": "A step of wet etching: the In–O bond of In(OH)₂(H₂O)–OSi(OH)₃, attacked in water by H₃O⁺ (hydrolysis), with 3 further water molecules", "context": "The cluster is a free molecule that stands for one site of a silicate of In, with no lattice to hold it. A metal starts with at most four neighbours here, fewer than it has in many solids, and so may react far more easily than its film. Its levels include its uptake of water, which is taken to be fast, so they aren't like for like with a nonmetal's. It can take up only the case's own few waters, which it shares with any second metal, so it may still have too few. The etchant is met in acid baths. Clusters and etchants are crossed systematically, so this needn't be a workable etch, and one step's rate isn't a film's etch rate.", "cluster_smiles": "O[Si](O)(O)[O:2][In:1]([OH])([OH])<-[OH2]", "etchant_smiles": "[OH3+:3]", "numbered_atoms": "1 is the centre, 2 leaves it, and 3 or an atom like it attacks. Protons on N, O, S and halogens are free to move, so the names are of the starting forms.", "total_charge": 1, "method": {"search": "A learned potential (OrbMol-v2), with a correction for the solvent that we fitted to DFT, searched at random for the complexes, intermediates and saddles, with protons passing directly or by way of the other molecules. It kept only paths on which the named etchant breaks the named bond, though a water may bind the centre too, and which leave the cluster's other bonds whole. So an attack by another of the molecules, on another bond or on a capping group may be faster. It also left out structures with a further bridge to a metal, which can be much lower. Most of that search ran on a quicker network that we taught to copy the potential, which then refined the lowest. A second search tried more of the waters on each metal, and other ways of sharing them and their protons, at the minima and saddles of the likelier paths, and a third did so again at those that then seemed to decide the barrier. DFT converged those that seemed clearly lower, and ωB97M-V chose among them. B3LYP-D4 binds each of a metal's ligands about 10 kJ/mol more weakly than ωB97M-V. That, and its liking for H₃O⁺, were then allowed for in choosing those forms, the paths and the side wells. All structures are closed shells, so no path by way of radicals, or of the solid's own electrons and holes, was searched.", "structures_and_vibrations": "B3LYP-D4 in PySCF, in a C-PCM continuum of water with SMD's radii (but at least 2 Å for metals), then converged the lowest candidates, followed each saddle downhill to both its ends by relaxations in short steps, and gave the vibrations, by differences of its forces. Its basis is def2-SVP on H to F, and def2-TZVP on heavier atoms without the main groups' f functions, with diffuse functions on N, chalcogens and halogens. Every structure, vibration and energy here is from DFT or beyond. ", "energies": "Final energies are single points by PySCF, in the def2-TZVPD basis with density fitting, in SMD's continuum of water at 25 °C, with SMD18's radii for Br and I and at least 2 Å for each metal. Elements past Kr have def2's scalar-relativistic core potentials, and there is no other relativity, no spin–orbit coupling and no counterpoise correction. The second continuum is C-PCM, with 1.2 times the van der Waals radii (1.32 Å for H, and at least 2.4 Å for metals) and no surface tensions. The values in a vacuum are on the same structures. There most ions with two or more negative charges don't bind their last electrons, which only the basis holds in. CCSD(T) is a composite estimate of its basis limit in a vacuum, with ωB97M-V's solvation energy added: Hartree–Fock in quadruple zeta, MP2's correlation extrapolated from triple and quadruple zeta (both by PySCF), and Psi4's DLPNO-CCSD(T) less its local MP2 in triple zeta, with its normal cut-offs, but for a tight one on pairs and looser ones on triples. The bases are jun-cc-pV(n+d)Z for H, B to F and Al to Cl, cc-pwCVnZ for the d block, and aug-cc-pwCVnZ less its highest diffuse shell for the heavier p block, with core potentials from Cu on. The d block's outer cores and the heavier p block's d shells are correlated, and other cores are frozen. On 14 small reactions of ours, the local approximation was 0.014 eV (0.6% of their mean size) from canonical CCSD(T) on average, and at most 0.04 eV (3%), and bound every complex a little too weakly.", "charges_and_bond_orders": "Charges, Wiberg's bond orders (both in intrinsic atomic orbitals) and frontier levels are ωB97M-V's in SMD. Atoms are numbered by their lines in that point's own structure, and angles are in degrees.", "free_energies": "A free energy adds to each method's energy the zero-point and thermal terms of a rigid rotor and harmonic oscillator, with Grimme's free-rotor entropy for soft modes, at 1 mol/L. Each state is the lowest arrangement that was found for it, with no symmetry number or entropy of conformers, so values are for one bond. Changes of conformer and of hydrogen bonds, the moves of protons away from an intermediate's centre or within the reactants' and products' complexes, and a metal's uptake of water are all taken to be fast.", "barriers_and_rates": "The barrier is the largest rise in free energy along the path, from the separate reactants, their complex, or any intermediate that is reached before that rise's top. B3LYP-D4, with estimated thermal terms, judges which minima off the path are so reached. But where such a minimum seemed deep enough to raise the barrier, and its way in lay within about 30 kJ/mol of that top, ωB97M-V at 25 °C settles it for all methods. Every method's barrier is along the path that is lowest by ωB97M-V, which needn't be its own lowest. Rates are Eyring's, with no tunnelling or recrossing. The continuum is that of pure water at 25 °C at every temperature, which is a rough stand-in for a hot or concentrated bath, and its own entropy is counted in the energy. Bringing molecules together costs a gas's entropy here, so a barrier from the separate reactants probably grows too fast with temperature, by roughly 15 kJ/mol in 100 K, and these rates give no reliable activation energy."}, "known_errors": "These calculations missed their check against measurements, in every method. On 31 measured rates of molecules in water, ωB97M-V's barriers are 13 kJ/mol (17%) off on average, which is over a hundredfold in rate. It orders 49 of 53 clearly different pairs of molecules' rates rightly, but its differences are about as far off as the measured ones are large. Against 19 etch rates of Si, Ge and their compounds, each taken as one site's barrier, it's 27 kJ/mol (30%) off, and orders only 16 of 21 clear pairs rightly, so it doesn't predict selectivities. Its 22 activation energies are 30 kJ/mol (51%) too low on average. No molecule tested an oxidation, fluoride's attack on Si, or any bond of Si or Ge but Si–O, and nothing tested HfO₂, ZrO₂, a low-k film or any III–V compound but AlN. For metals, ωB97M-V's barriers are 15 kJ/mol (29%) too low on average for eight exchanges on dissolved Al and Ga. Against nine etch rates of metals' oxides they are 44 (54%) too low, and order only 8 of 14 clear pairs rightly. Water's own path also runs in such a bath, so a barrier above water's doesn't mean that this etchant slows the step. In our own tests, three new searches in place of the one, with an earlier and less thorough way of following them up, moved 102 barriers by 4 kJ/mol (6%) on average, 13 of them by over 10, and by at most 26. Converging and vibrating the structures again in a triple-zeta basis on every atom moved 21 smaller cases' barriers by 1.2 kJ/mol (1.4%) on average, and by at most 4. The forces leave out the grid's response. Adding it, on a finer grid, moved 34 structures' free energies by 0.3 kJ/mol on average (0.4% of a typical barrier), and by at most 3.", "separate_reactants": {"about": "The zero of every level is the cluster alone at 1 mol/L, and the etchant together with its waters at 1 mol/L, each in the continuum. Its metal has taken up no more water there, so the other levels include any that it then binds.", "cluster": {"centre": "In6", "centre's_charge": 1.67, "centre's_neighbours": [{"atoms": "In6–O5", "group": "O(Si), which leaves", "length_ang": 2.059, "bond_order": 0.5, "charge": -1.08, "hydrogen_bonds_accepted": 0}, {"atoms": "In6–O7", "group": "OH", "length_ang": 2.037, "bond_order": 0.63, "charge": -0.98, "hydrogen_bonds_accepted": 0, "angle_from_the_leaving_atom": 112}, {"atoms": "In6–O8", "group": "OH₂", "length_ang": 2.235, "bond_order": 0.29, "charge": -0.74, "hydrogen_bonds_accepted": 0, "angle_from_the_leaving_atom": 94}, {"atoms": "In6–O9", "group": "OH", "length_ang": 2.036, "bond_order": 0.63, "charge": -0.98, "hydrogen_bonds_accepted": 0, "angle_from_the_leaving_atom": 109}], "highest_filled_eV": -10.8, "lowest_empty_eV": 0.051}, "etchant_with_its_waters": {"molecules": "H₃O⁺ + 3 H₂O", "highest_filled_eV": -12.24, "imaginary_modes_counted_as_real_per_cm": ["30i"]}}, "mechanism": "hydrolysis, in which the metal's uptake of water isn't counted as a step of its own", "lowest_path_found": [{"point": "the reactants' complex", "molecules": "InSiH₁₂O₉⁺ + 2 H₂O", "free_energy_at_25_C_kJ_per_mol": {"ωB97M-V": -58.4, "PBE0-D3(BJ)": -47.2, "r²SCAN-D4": -61.7, "LC-ωPBE-D3(BJ)": -48.1, "ωB97M-V in C-PCM": -71.8}, "energy_without_thermal_terms_by_ωB97M-V_kJ_per_mol": -140.8, "centre": "In6", "centre's_charge": 1.61, "centre's_neighbours": [{"atoms": "In6–O5", "group": "O(Si), which leaves", "length_ang": 2.103, "bond_order": 0.44, "charge": -1.05, "hydrogen_bonds_accepted": 1}, {"atoms": "In6–O7", "group": "OH", "length_ang": 2.061, "bond_order": 0.59, "charge": -1.0, "hydrogen_bonds_accepted": 0, "angle_from_the_leaving_atom": 175}, {"atoms": "In6–O8", "group": "OH₂", "length_ang": 2.293, "bond_order": 0.26, "charge": -0.71, "hydrogen_bonds_accepted": 0, "angle_from_the_leaving_atom": 85}, {"atoms": "In6–O9", "group": "OH₂", "length_ang": 2.275, "bond_order": 0.28, "charge": -0.73, "hydrogen_bonds_accepted": 0, "angle_from_the_leaving_atom": 90}, {"atoms": "In6–O12", "group": "OH₂", "length_ang": 2.261, "bond_order": 0.28, "charge": -0.73, "hydrogen_bonds_accepted": 0, "angle_from_the_leaving_atom": 88}, {"atoms": "In6–O13", "group": "OH₂", "length_ang": 2.265, "bond_order": 0.29, "charge": -0.73, "hydrogen_bonds_accepted": 0, "angle_from_the_leaving_atom": 91}]}, {"point": "saddle 1", "what": "Between the two ends of its descents, In6–O5 breaks.", "unstable_mode_per_cm": "69i", "that_mode_mostly_changes": ["O5–In6"], "free_energy_at_25_C_kJ_per_mol": {"ωB97M-V": -16.2, "PBE0-D3(BJ)": -10.5, "r²SCAN-D4": -22.1, "LC-ωPBE-D3(BJ)": -7.1, "ωB97M-V in C-PCM": -25.8}, "energy_without_thermal_terms_by_ωB97M-V_kJ_per_mol": -98.6, "centre": "In6", "centre's_charge": 1.62, "centre's_neighbours": [{"atoms": "In6–O5", "group": "OH(Si), which leaves", "length_ang": 2.782, "bond_order": 0.11, "charge": -0.89, "hydrogen_bonds_accepted": 0}, {"atoms": "In6–O7", "group": "OH", "length_ang": 2.056, "bond_order": 0.6, "charge": -1.0, "hydrogen_bonds_accepted": 0, "angle_from_the_leaving_atom": 156}, {"atoms": "In6–O8", "group": "OH₂", "length_ang": 2.264, "bond_order": 0.29, "charge": -0.73, "hydrogen_bonds_accepted": 0, "angle_from_the_leaving_atom": 81}, {"atoms": "In6–O9", "group": "OH", "length_ang": 2.066, "bond_order": 0.55, "charge": -0.92, "hydrogen_bonds_accepted": 1, "angle_from_the_leaving_atom": 83}, {"atoms": "In6–O12", "group": "OH₂", "length_ang": 2.237, "bond_order": 0.3, "charge": -0.73, "hydrogen_bonds_accepted": 0, "angle_from_the_leaving_atom": 82}, {"atoms": "In6–O13", "group": "OH₂", "length_ang": 2.25, "bond_order": 0.28, "charge": -0.71, "hydrogen_bonds_accepted": 0, "angle_from_the_leaving_atom": 64}]}, {"point": "the products' complex", "molecules": "InH₁₀O₆⁺ + SiH₄O₄ + H₂O", "free_energy_at_25_C_kJ_per_mol": {"ωB97M-V": -44.7, "PBE0-D3(BJ)": -37.7, "r²SCAN-D4": -52.5, "LC-ωPBE-D3(BJ)": -37.3, "ωB97M-V in C-PCM": -52.0}, "energy_without_thermal_terms_by_ωB97M-V_kJ_per_mol": -122.8, "centre": "In6", "centre's_charge": 1.63, "centre's_neighbours": [{"atoms": "In6–O5", "group": "OH(Si), which leaves", "length_ang": 3.974, "bond_order": 0, "charge": -0.96, "hydrogen_bonds_accepted": 0}, {"atoms": "In6–O7", "group": "OH₂", "length_ang": 2.255, "bond_order": 0.29, "charge": -0.73, "hydrogen_bonds_accepted": 0}, {"atoms": "In6–O8", "group": "OH", "length_ang": 2.084, "bond_order": 0.52, "charge": -0.93, "hydrogen_bonds_accepted": 1}, {"atoms": "In6–O9", "group": "OH₂", "length_ang": 2.284, "bond_order": 0.27, "charge": -0.71, "hydrogen_bonds_accepted": 0}, {"atoms": "In6–O11", "group": "OH", "length_ang": 2.114, "bond_order": 0.46, "charge": -0.88, "hydrogen_bonds_accepted": 2}, {"atoms": "In6–O12", "group": "OH₂", "length_ang": 2.25, "bond_order": 0.3, "charge": -0.73, "hydrogen_bonds_accepted": 0}, {"atoms": "In6–O13", "group": "OH₂", "length_ang": 2.27, "bond_order": 0.28, "charge": -0.71, "hydrogen_bonds_accepted": 0}]}], "barrier": {"at_25_C_kJ_per_mol": {"ωB97M-V": 42.2, "PBE0-D3(BJ)": 36.7, "r²SCAN-D4": 39.7, "LC-ωPBE-D3(BJ)": 41.0, "ωB97M-V in C-PCM": 46.1}, "range_over_the_methods_kJ_per_mol": 9.4, "that_range_as_percent_of_ωB97M-V's_barrier": 22, "by_ωB97M-V_it_runs": "from the reactants' complex to saddle 1", "its_parts_by_ωB97M-V_kJ_per_mol": {"energy_in_a_vacuum": 40.7, "the_continuum": 1.6, "zero_point_energy": -2.6, "thermal_enthalpy": -3.1, "minus_T_times_entropy": 5.7}, "the_same_rise_by_the_structures'_B3LYP-D4_kJ_per_mol": 38.8}, "rates": [{"celsius": 25, "barrier_by_ωB97M-V_kJ_per_mol": 42.2, "log10_of_the_rate_per_second_with_1_mol_per_L_of_etchant": {"ωB97M-V": 5.4, "PBE0-D3(BJ)": 6.4, "r²SCAN-D4": 5.8, "LC-ωPBE-D3(BJ)": 5.6, "ωB97M-V in C-PCM": 4.7}}, {"celsius": 80, "barrier_by_ωB97M-V_kJ_per_mol": 43.3, "log10_of_the_rate_per_second_with_1_mol_per_L_of_etchant": {"ωB97M-V": 6.5, "PBE0-D3(BJ)": 7.3, "r²SCAN-D4": 6.8, "LC-ωPBE-D3(BJ)": 6.6, "ωB97M-V in C-PCM": 5.9}}, {"celsius": 160, "barrier_by_ωB97M-V_kJ_per_mol": 45.2, "log10_of_the_rate_per_second_with_1_mol_per_L_of_etchant": {"ωB97M-V": 7.5, "PBE0-D3(BJ)": 8.2, "r²SCAN-D4": 7.8, "LC-ωPBE-D3(BJ)": 7.7, "ωB97M-V in C-PCM": 7.0}}], "net_reaction": {"about": "That bond's reaction with the neutral reagent, between separate molecules in the continuum with no explicit water, each at 1 mol/L but for water, which is pure. Against eight measured equilibria, ωB97M-V's net reactions are 28 kJ/mol (109%) too favourable for the four in which HF replaces a borate's OH, and 6 (47%) off on average for the rest.", "smiles": "O + O[Si](O)(O)[O][In]([OH])([OH])<-[OH2] >> O[Si](O)(O)O + [OH][In]([OH])([OH])<-[OH2]", "free_energy_at_25_C_kJ_per_mol": {"ωB97M-V": 11.4, "PBE0-D3(BJ)": 12.9, "r²SCAN-D4": 11.9, "LC-ωPBE-D3(BJ)": 13.1, "CCSD(T)": 13.0, "ωB97M-V in C-PCM": 17.2}, "energy_without_thermal_terms_by_ωB97M-V_kJ_per_mol": 39.2}, "starts_in_the_search": 11917, "series": ["M(OH)₂(H₂O)–OSi(OH)₃, in which what changes is the element M", "In(OH)₂(H₂O)–OSi(OH)₃ with each etchant"], "structures_ang": {"the separate cluster": ["O 2.637 -1.007 -1.370", "Si 1.755 -0.518 -0.073", "O 2.946 -0.268 1.030", "O 0.737 -1.738 0.425", "O 0.824 0.752 -0.333", "In -1.187 1.189 -0.263", "O -1.655 2.338 1.352", "O -1.777 -0.872 0.371", "O -1.898 1.380 -2.162", "H 2.163 -1.210 -2.189", "H 2.693 0.093 1.893", "H 1.091 -2.623 0.600", "H -2.436 2.879 1.154", "H -0.930 -1.384 0.488", "H -2.726 1.885 -2.152", "H -2.238 -0.895 1.228"], "the reactants' complex": ["O -2.025 -1.787 -1.252", "Si -0.428 -1.954 -0.938", "O -0.180 -2.875 0.423", "O 0.128 -2.773 -2.252", "O 0.308 -0.553 -0.676", "In 0.943 0.561 0.991", "O 1.673 1.531 2.657", "O 3.055 0.165 0.191", "O 1.069 -1.359 2.206", "O -0.599 1.500 -2.189", "O -2.751 0.803 -0.644", "O -1.229 0.825 1.560", "O 0.942 2.459 -0.247", "H -2.428 -0.920 -1.013", "H -0.573 -3.757 0.495", "H 1.040 -3.097 -2.229", "H 1.719 2.483 2.485", "H 3.730 0.112 0.889", "H 0.592 -2.075 1.710", "H 0.639 -1.290 3.074", "H -1.392 1.610 2.107", "H -0.223 0.651 -1.835", "H -0.421 1.512 -3.141", "H -2.187 1.232 -1.328", "H -3.627 1.216 -0.699", "H -1.854 0.884 0.784", "H 3.128 -0.666 -0.309", "H 0.587 3.226 0.232", "H 0.368 2.335 -1.050"], "saddle 1": ["O 0.611 -0.469 -3.613", "Si 0.455 0.327 -2.195", "O -0.507 1.613 -2.423", "O 1.987 0.675 -1.708", "O -0.089 -0.596 -0.951", "In 0.657 -0.453 1.725", "O 1.379 -1.152 3.519", "O 2.667 -0.024 0.777", "O 0.085 1.521 1.514", "O -1.799 2.214 -0.160", "O -2.656 -0.323 -0.245", "O -1.490 -0.998 2.038", "O 0.810 -2.488 0.778", "H -0.158 -0.552 -4.196", "H -2.186 3.071 0.072", "H 2.625 1.058 -2.328", "H 1.548 -0.408 4.117", "H 3.262 -0.793 0.779", "H 0.868 2.065 1.337", "H -1.004 1.961 -1.631", "H -2.050 -0.822 1.230", "H -2.623 0.667 -0.245", "H -1.089 2.008 0.531", "H -3.493 -0.595 -0.649", "H -1.072 -0.620 -0.807", "H -1.619 -1.934 2.262", "H 2.555 0.239 -0.175", "H 0.626 -2.313 -0.167", "H 1.700 -2.879 0.816"], "the products' complex": ["O -0.524 -1.180 -4.614", "Si -0.259 -0.723 -3.066", "O 0.834 -1.733 -2.312", "O 0.345 0.779 -3.166", "O -1.617 -0.858 -2.187", "In 0.352 0.779 0.852", "O 1.172 -1.256 0.331", "O 1.046 1.738 -0.863", "O 2.384 1.133 1.834", "O -2.330 -1.372 2.169", "O -1.581 0.247 0.179", "O -0.118 -0.101 2.868", "O -0.232 2.725 1.865", "H -0.942 -2.037 -4.785", "H 1.717 -1.812 -2.706", "H 0.653 1.186 -2.286", "H 1.066 -1.494 -0.630", "H 1.995 1.921 -0.799", "H 2.337 1.508 2.730", "H 0.750 -1.971 0.836", "H 0.600 -0.639 3.241", "H -2.184 -0.838 1.337", "H -2.240 -2.299 1.903", "H -2.155 1.028 0.145", "H 2.920 0.325 1.917", "H -0.914 -0.704 2.769", "H -1.627 -0.437 -1.266", "H -0.991 2.654 2.469", "H -0.459 3.433 1.238"]}, "run_times": ["search by a learned potential (OrbMol-v2) plus a model of solvation (29 atoms): 529 s on 32 vCPUs (AMD EPYC).", "convergence of saddles, with the descents to their ends, by B3LYP-D4 in C-PCM water, in PySCF, 3 runs (29 atoms): 119 to 738 s each on 16 vCPUs (AMD EPYC, Intel Xeon).", "relaxation of the lowest candidates by B3LYP-D4 in C-PCM water, in PySCF, 3 runs (29 atoms): 322 to 505 s each on 16 vCPUs (AMD EPYC, Intel Xeon).", "search by a learned potential (OrbMol-v2) plus a model of solvation, 5 runs (13 to 29 atoms): 116 to 1,060 s each on 16 vCPUs (AMD EPYC, Intel Xeon).", "vibrations by B3LYP-D4 in C-PCM water, in PySCF, 3 runs (29 atoms): 676 to 1,089 s each on 32 vCPUs (AMD EPYC, Intel Xeon).", "def2-TZVPD single points in PySCF, in four functionals in SMD water, and in ωB97M-V also in C-PCM and a vacuum, 4 runs (29 atoms): 967 to 1,017 s each on 8 vCPUs (AMD EPYC, Intel Xeon).", "relaxation of the lowest candidates by B3LYP-D4 in C-PCM water, in PySCF (16 atoms): 322 s on 8 vCPUs (AMD EPYC).", "vibrations by B3LYP-D4 in C-PCM water, in PySCF (16 atoms): 170 s on 16 vCPUs (AMD EPYC).", "relaxation of the lowest candidates by B3LYP-D4 in C-PCM water, in PySCF, 4 runs (3 to 13 atoms): 17 to 154 s each on 4 vCPUs (AMD EPYC, Intel Xeon).", "vibrations by B3LYP-D4 in C-PCM water, in PySCF, 4 runs (3 to 13 atoms): 7 to 196 s each on 4 vCPUs (AMD EPYC, Intel Xeon).", "search by a learned potential (OrbMol-v2) plus a model of solvation, 3 runs (3 to 10 atoms): 10 to 211 s each on 4 vCPUs (AMD EPYC).", "def2-TZVPD single points in PySCF, in four functionals in SMD water, and in ωB97M-V also in C-PCM and a vacuum, 5 runs (3 to 16 atoms): 18 to 382 s each on 4 vCPUs (AMD EPYC, Intel Xeon)."]}